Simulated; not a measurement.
{"formula": "Ca2SnO4", "space_group": "Imma", "property": "lattice thermal conductivity", "of": {"temperature_K": 600}, "method": {"name": "the phonons' Boltzmann equation with three-phonon, four-phonon and isotope scattering, and wave-like tunnelling between branches, on forces from r²SCAN", "program": "The DFT code, phono3py 4.13 and FourPhonon 1.3, with our own scripts for the force constants", "known_error": "In our test of r²SCAN near 300 K on 44 crystals that are bonded in three dimensions, it lay typically 13% above single crystals' measured values and 50% above polycrystals', and one in ten was off by a factor of 2."}, "notes": ["The crystal is taken as perfectly ordered, and any mixing of its elements on one kind of site, as in a solid solution, would usually lower the conductivity, and greatly if their masses differ widely.", "The conductivity is a mean over directions, for the perfect lattice as it is at 0 K, whether or not that survives to this temperature.", "The force constants were fitted to the forces in 100 randomly displaced supercells, with Born charges found by perturbation theory with r²SCAN.", "The strongest bonds set the cubic forces' share, which says little of a loosely held atom.", "The carriers' medians are weighted by the heat that each mode carries, and that of the free path needn't be the product of the other two. These medians follow whichever modes still carry the heat, so more scattering can raise them.", "Branches are counted from the lowest at each wavevector.", "The phonons' mesh has 630 wavevectors, and a listed mode's share of the heat is that of all its equivalent wavevectors together. The modes nearest Γ also stand for the longer waves that the mesh misses, so their shares, and those of the lowest frequencies, depend on the mesh.", "Tunnelling between branches is in the conductivity, and is left out of the shares of the heat and of the medians.", "An element's sites are numbered in the order in which the structure lists them.", "Wavevectors q are in the reciprocal axes of the conventional cell.", "The values leave out spin–orbit coupling.", "The remaining notes are on the crystal's structure and ground state.", "The gap in r²SCAN is typically 20 to 30% too narrow, by our tests."], "values": {"conductivity_W_per_m_K": 6.1, "conductivity_by_axis_W_per_m_K": {"a": 7.3, "b": 5.2, "c": 5.8}, "isotopically_pure_conductivity_W_per_m_K": 6.1, "conductivity_in_100_nm_grains_W_per_m_K": 4.3, "conductivity_by_axis_within_one_100_nm_grain_W_per_m_K": {"a": 5.2, "b": 3.8, "c": 4.0}, "frequency_below_which_heat_is_carried_in_100_nm_grains_cm-1": {"50%": 82, "90%": 249}, "percent_of_heat_by_the_lowest_three_branches_in_100_nm_grains": 71, "lattice_thermal_diffusivity_mm2_per_s": 2.3, "isochoric_heat_capacity_MJ_per_m3_K": 2.66, "heat_carriers": {"median_free_path_nm": 34, "median_speed_km_per_s": 3.4, "median_lifetime_ps": 8.6, "percent_of_heat_capacity_that_carries_half_the_heat": 0.86}, "frequency_below_which_heat_is_carried_cm-1": {"50%": 66, "90%": 204}, "percent_of_heat_by_frequency_cm-1": {"0 to 50": 35, "50 to 100": 40, "100 to 150": 9, "150 to 200": 5, "200 to 250": 4, "250 to 300": 2, "over 300": 5}, "percent_of_heat_by_branch": {"1": 24, "2": 33, "3": 22, "4": 1, "5": 2, "6": 2, "7 to 42": 14}, "modes_that_carry_the_most_heat": [{"branch": 3, "at": "q = (1/9, 0, 0)", "equivalent_wavevectors": 2, "frequency_cm-1": 40, "speed_km_per_s": 6.8, "lifetime_ps": 40, "percent_of_heat": 3.2}, {"branch": 2, "at": "q = (1/9, 1/7, 1/5)", "equivalent_wavevectors": 8, "frequency_cm-1": 43, "speed_km_per_s": 3.9, "lifetime_ps": 24, "percent_of_heat": 2.4}, {"branch": 3, "at": "q = (0, 0, 1/5)", "equivalent_wavevectors": 2, "frequency_cm-1": 44, "speed_km_per_s": 6.3, "lifetime_ps": 24, "percent_of_heat": 2.1}, {"branch": 3, "at": "q = (1/9, 0, 1/5)", "equivalent_wavevectors": 4, "frequency_cm-1": 60, "speed_km_per_s": 6.4, "lifetime_ps": 14, "percent_of_heat": 2.1}, {"branch": 2, "at": "q = (1/9, 0, 0)", "equivalent_wavevectors": 2, "frequency_cm-1": 21, "speed_km_per_s": 3.6, "lifetime_ps": 92, "percent_of_heat": 2.1}, {"branch": 2, "at": "q = (1/9, 1/7, 0)", "equivalent_wavevectors": 4, "frequency_cm-1": 34, "speed_km_per_s": 3.7, "lifetime_ps": 41, "percent_of_heat": 2.1}, {"branch": 3, "at": "q = (1/9, 1/7, 1/5)", "equivalent_wavevectors": 8, "frequency_cm-1": 72, "speed_km_per_s": 5.8, "lifetime_ps": 8.7, "percent_of_heat": 1.9}, {"branch": 3, "at": "q = (0, 1/7, 0)", "equivalent_wavevectors": 2, "frequency_cm-1": 43, "speed_km_per_s": 5.9, "lifetime_ps": 23, "percent_of_heat": 1.9}], "heat_capacity_weighted_anharmonic_linewidth_percent_of_frequency": 2.8, "cubic_forces_at_classical_thermal_displacements_percent_of_harmonic": 24, "four_phonon_percent_of_heat_carrying_phonons_scattering": 6, "tunnelling_percent_of_conductivity": 9}, "structure": {"cell": {"a": 6.474, "b": 6.645, "c": 9.523}, "sites": [["Ca", "4a", 0, 0, 0], ["Ca", "4e", 0, 0.25, 0.6114], ["Sn", "4c", 0.25, 0.25, 0.25], ["O", "8h", 0, 0.0373, 0.2486], ["O", "8i", 0.24, 0.25, 0.0364]], "relaxed_in": "r²SCAN", "starting_structure": "a guess, made by putting other elements into another crystal's structure, and relaxing or resizing it with learned potentials"}, "ground_state": {"method": "r²SCAN", "program": "dft", "energy_above_hull_meV_per_atom": 77, "magnetic_order": "none"}, "notes_on_the_results": {"notes": ["The conductivity would be 6% higher without four-phonon scattering, and unchanged in the relaxation-time approximation.", "Our own correction for the longest sound waves, which phono3py's mesh samples poorly, gives 12% of the conductivity.", "The grains' walls are taken to scatter every phonon. The conductivity in grains includes 0.53 W/(m K) of tunnelling, which was calculated again with the walls' scattering added to the modes' widths. The values by axis within one grain include tunnelling.", "Tunnelling isn't calculated again for the mean values without four-phonon scattering and with one isotope of each element, but is held at 0.53 W/(m K).", "By the fitted force constants, the lowest optical mode at Γ is 115 cm⁻¹, with 72% of its kinetic energy on Sn, 17% on Ca (17% on Ca1) and 11% on O; and the lowest mode of the waves that double the cell, at q = (0, 1/2, 1/2), is 62 cm⁻¹, moving the atoms mostly along a, with 59% of its kinetic energy on Sn, 22% on O (13% on O1) and 19% on Ca (10% on Ca1). A mode can be low because its atoms are heavy, so these shares needn't show which atom is held most loosely.", "A separate calculation of its harmonic spectrum, by frozen waves, found no imaginary mode at its own wavevectors.", "The remaining notes are on the crystal's structure and ground state.", "The crystal lies 77 meV per atom above another structure of this formula, a measured one (COD 1529022) in space group Pbam."]}, "run_times": {"this_property": ["Drawing of randomly displaced supercells: 2 s on 4 vCPUs (Intel Xeon).", "r²SCAN single point, 74 runs: from 7 s (70 atoms, 4 k-points) to 17 s (70 atoms, 2×2×2 k-mesh) on 16 vCPUs (AMD EPYC), summing to 13 min.", "r²SCAN single point, 30 runs: from 12 s (42 atoms, 4 k-points) to 23 s (42 atoms, 2×2×2 k-mesh) on 4 vCPUs (AMD EPYC), summing to 9.7 min.", "r²SCAN DFPT permittivity and Born charges with their ground state (14 atoms, 48 k-points, further k-points of its own for the field's response): 9 s on 16 vCPUs (AMD EPYC).", "phono3py and FourPhonon, phonon Boltzmann transport with three-phonon scattering and randomly sampled four-phonon processes, after a fit of force constants to given forces (14 atoms, 630 three-phonon q-points): 6.6 min on 16 vCPUs (AMD EPYC).", "Together these used 5.8 vCPU-hours."]}}